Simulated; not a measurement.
{"defect": "a vacancy of O", "place": "4.3 Å into the amorphous SiO₂ from interface 1, amorphous Y₂O₃ under amorphous SiO₂", "stack": "amorphous Y₂O₃ on amorphous SiO₂", "series": ["the O vacancy in a stack of amorphous Y₂O₃ on amorphous SiO₂, by its depth at interface 1, amorphous Y₂O₃ under amorphous SiO₂"], "model": "The clean cell has 205 atoms and is 11.0 × 11.0 Å in the plane. It repeats 12 Å of amorphous Y₂O₃ and 13 Å of amorphous SiO₂, with no vacuum. The periodic stack has 12 Å of amorphous Y₂O₃ and 13 Å of amorphous SiO₂, with two abrupt interfaces and no hydrogen. Both glasses were melted and quenched together, with walls to keep their cations from mixing, on the learned potential NEP89, and then annealed on the learned potential PET-MAD, while a restraint kept the layers from polarising along the normal. This one was chosen from 8 that r²SCAN relaxed, by their energies, gaps, built-in fields and odd coordinations. r²SCAN aged it by keeping whichever of 770 local disturbances lowered it, and relaxed its atoms and its period at a fixed area. The disorder of so small a cell leaves a built-in field of about 0.5 V/nm in the amorphous Y₂O₃, in r²SCAN. It is one model of many possible local structures.", "method": "Plane-wave PAW DFT in our DFT code, with waves that fade out about a cutoff of 510 eV and end at 561, the one k-point (¼, ¼, ¼) and 0.01 eV of Gaussian smearing. The meta-GGA r²SCAN and the screened hybrid HSE06 each relaxed all the atoms, at a fixed lattice. The learned potential PET-MAD, which knows no charge, relaxed 48 starts near this site and proposed 14 forms. Rough neutral single points, and then the relaxed states' orbitals, suggested which charges could be stable with the Fermi level between about -1.4 and 6.0 eV on HSE06's scale below. No charge past ±4 was tried, nor past ±2 in a cell that differs from the clean one only by an O atom or an added H. r²SCAN relaxed the likeliest forms, and some that were built by rule, with the charge +2, +1 or 0. In each charge that it held, it also relaxed any new form among the lowest two that another learned potential found from those forms and 32 or more distortions. That search had two rounds, whose starts and forms are counted together, repeats included. The second had more and other distortions, and handed up to twice as many forms to r²SCAN. HSE06 relaxed the lowest of them and further starts, with the charge +2, +1 or 0. Each charge's lowest state was then solved again, in every functional, with a free spin and a search for lower electronic states. A charge counts only if it stays at the defect. Its periodic images are removed by this study's own solution of Komsa and Pasquarello's model, with a Gaussian charge and a fitted dipole between layers of calculated permittivity, lined up at the far atoms. As a check, HSE06 relaxed each state again in a cell of twice the area, without that search. A layer's band edges are calculated apart, in the same functional on a k-mesh, and lined up by the potential at its inner atoms. They are the bulk material's, and lack a thin layer's confinement, though a monolayer's are those of the lone sheet. A crystal's have r²SCAN's shift from spin–orbit coupling, which nothing else has, and a glass's lie in the tails of its bands. No energy has vibrations or temperature.", "known_errors": "Against 10 measured levels of dangling bonds at Si and SiC under SiO₂, HSE06 was 0.58 eV off on average (28% of the gap). That failed our check, as it did no better between like cases than predicting no change. On Si its +1/0 levels were on average 0.31 eV too low (28%), and its 0/−1 levels 0.13 eV too high (12%). On SiC those of a C adatom over a second-layer C, which may not be the measured centre, were 2.01 eV too high (62%). Against 46 measured levels of main-group defects in bulk crystals, placed in the middle of such stacks' channels, HSE06 gave a value for 43, and was 0.13 eV off on average (7% of the gap). That missed our marks, but beat predicting no change between like cases. Against 24 measured levels of transition metals placed likewise, HSE06 was 0.18 eV off on average (13% of the gap). That passed our check. Against 9 measured levels in insulators, which are less surely assigned, HSE06 gave a value for 7, and was 0.54 eV off on average (8% of the insulator's calculated gap), mostly too low. That missed our marks, but beat predicting no change between like cases. Against 36 measured valence offsets at insulators, HSE06 was 0.73 eV off on average (36% of their size), mostly too low. That missed our marks, but beat predicting no change between like cases. HSE06's isotropic hyperfine couplings were a median of 22% from 9 measured ones. That missed our marks, but beat predicting no change between like cases. A 4×4 k-mesh moved r²SCAN's formation energies of seven defects by up to 0.03 eV (about 1%) in a stack on Si that is 12 Å wide, and a Si vacancy's by 0.18 eV (about 5%) in one of 11 Å. The search for forms had one round unless the method says two, and it can miss a lower one, above all in a glass. After one round, a harder search put some charge over 0.1 eV lower in r²SCAN in 18 of 70 random defects, by 0.55 eV on average (19% of those formation energies) and up to 1.3. After two, a third round did so in 8 of 50 others, by 0.47 eV on average (23% of those formation energies) and up to 1.0. A state with fewer than two unpaired electrons had our DFT code's light search for lower electronic states, and its standard one lowered none of 180 such states. In 139 defects, VASP's r²SCAN levels on the same structures differed by 0.02 eV on average (0.8% of the first layer's HSE06 gap).", "notes": ["A cell of twice the area moves HSE06's energy of charge +2 by -0.23 eV, so the values aren't converged to better than that.", "The defect may have further levels in its own layer's wider gap, since a charge whose orbital lies in the bands of amorphous Y₂O₃ can't be kept on it here."], "conventions": "Edges, levels and orbitals count from each functional's own valence edge of amorphous Y₂O₃, where that layer comes nearest to the defect. A formation energy has the Fermi level there, and exchanges atoms with O₂ molecules. Atoms keep their numbers in the clean stack. The near atoms' places count from the defect's centre, with z across the layers. Each is at its periodic image nearest that, so a bond may cross the cell's edge. An IAO charge is an atom's charge in our DFT code's intrinsic atomic orbitals. A distortion includes any shift of whole layers against each other, which so small a cell can exaggerate.", "the_site_in_the_clean_stack_in_HSE06": {"atoms": [{"atom": "O47", "bonds_angstrom": ["Si 1.622", "Si 1.624"], "bond_angles_degrees": [123.9], "iao_charge": -0.92}], "distances_between_its_neighbours_angstrom": [2.86]}, "band_edges_eV": {"HSE06": {"amorphous Y₂O₃": {"valence": 0.0, "conduction": 5.15}, "amorphous SiO₂": {"valence": -1.42, "conduction": 6.05}}, "HISS": {"amorphous Y₂O₃": {"valence": 0.0, "conduction": 5.89}, "amorphous SiO₂": {"valence": -1.66, "conduction": 6.89}}, "TASK": {"amorphous Y₂O₃": {"valence": 0.0, "conduction": 5.53}, "amorphous SiO₂": {"valence": -1.51, "conduction": 6.99}}, "r²SCAN": {"amorphous Y₂O₃": {"valence": 0.0, "conduction": 4.19}, "amorphous SiO₂": {"valence": -1.25, "conduction": 5.11}}}, "lowest held charges as the Fermi level rises through the gap of amorphous Y₂O₃": {"HSE06": ["+2", "0"], "HISS": ["+2", "0"], "TASK": ["+2", "0"], "r²SCAN": ["+2", "0"]}, "charge_transition_levels": [{"charges": "+2/+1", "eV": {"HSE06": 2.7, "HISS": 3.21, "TASK": 2.11, "r²SCAN": 1.9}, "against amorphous Y₂O₃": {"in the gap": ["HSE06", "HISS", "TASK", "r²SCAN"]}, "in_HSE06": {"both_charges_can_be_the_lowest": false, "mass_weighted_distortion_angstrom_root_u": 7.5, "note": "The two charges differ in their bonds, so the distortion and any relaxation energy include that rebonding, which may have a barrier.", "from the edges of amorphous Y₂O₃, eV": {"over_valence": 2.7, "under_conduction": 2.45}, "from the edges of amorphous SiO₂, eV": {"over_valence": 4.13, "under_conduction": 3.35}, "eV in a cell of twice the area": 2.87}}, {"charges": "+2/0", "eV": {"HSE06": 1.6, "HISS": 2.08, "TASK": 1.27, "r²SCAN": 0.92}, "against amorphous Y₂O₃": {"in the gap": ["HSE06", "HISS", "TASK", "r²SCAN"]}, "in_HSE06": {"both_charges_can_be_the_lowest": true, "mass_weighted_distortion_angstrom_root_u": 14.3, "note": "The two charges differ in their bonds, so the distortion and any relaxation energy include that rebonding, which may have a barrier.", "from the edges of amorphous Y₂O₃, eV": {"over_valence": 1.6, "under_conduction": 3.55}, "from the edges of amorphous SiO₂, eV": {"over_valence": 3.03, "under_conduction": 4.45}, "eV in a cell of twice the area": 1.71}}, {"charges": "+1/0", "eV": {"HSE06": 0.5, "HISS": 0.96, "TASK": 0.42, "r²SCAN": -0.06}, "against amorphous Y₂O₃": {"in the gap": ["HSE06", "HISS", "TASK"], "under the valence edge": ["r²SCAN"]}, "in_HSE06": {"both_charges_can_be_the_lowest": false, "mass_weighted_distortion_angstrom_root_u": 11.4, "note": "The two charges differ in their bonds, so the distortion and any relaxation energy include that rebonding, which may have a barrier.", "from the edges of amorphous Y₂O₃, eV": {"over_valence": 0.5, "under_conduction": 4.65}, "from the edges of amorphous SiO₂, eV": {"over_valence": 1.92, "under_conduction": 5.55}, "at the fixed atoms of charge +1": {"vertical_level_eV": 4.87, "relaxation_energy_eV": 4.37}, "eV in a cell of twice the area": 0.54}}], "U = E(q+1) + E(q−1) − 2E(q), in eV, by q": {"+1": {"HSE06": -2.2, "HISS": -2.24, "TASK": -1.69, "r²SCAN": -1.96}}, "charge_states": [{"charge": "+2", "formation_energy_eV": {"HSE06": 2.22, "HISS": 1.65, "r²SCAN": 3.78}, "in_HSE06": {"net_spin_moment_mu_B": 0, "atoms": [{"atom": "Si113", "bonds_angstrom": {"O139": 1.577, "O83": 1.591, "O190": 1.631, "O195": 1.76}, "bond_angles_degrees": [87.3, 104.0, 110.3, 111.1, 118.2, 120.3], "iao_charge": 1.85, "iao_charge_in_the_clean_stack": 1.82}, {"atom": "Si122", "bonds_angstrom": {"O161": 1.576, "O157": 1.584, "O172": 1.63, "O156": 1.78}, "bond_angles_degrees": [87.1, 106.7, 110.2, 114.9, 115.6, 118.5], "iao_charge": 1.86, "iao_charge_in_the_clean_stack": 1.83}], "distances_across_the_defect_angstrom": {"Si113–Si122": 4.46}, "new_bonds_angstrom": {"Si113–O195": 1.76, "Si122–O156": 1.78}, "largest_move_of_a_host_atom_angstrom": {"within 5 Å": 0.93, "beyond": 0.53}, "included_correction_for_periodic_images_eV": 0.61, "near_atoms_angstrom": {"O139": [-0.49, -0.37, 2.28], "O172": [1.74, -1.62, 0.17], "Si113": [-1.86, -0.65, 1.55], "Si122": [2.49, -0.26, 0.65], "O157": [1.81, 0.63, 1.78], "O187": [-0.73, -0.88, -2.41], "O83": [-2.64, 0.53, 0.82], "Si124": [0.47, 0.88, 2.7], "O190": [-2.02, -2.04, 0.71], "O151": [1.33, 2.07, -1.76], "O161": [3.04, 0.54, -0.6], "O192": [-0.41, 2.17, 2.34], "Si130": [2.45, 0.93, -2.07], "O170": [1.72, -0.29, -2.85], "O191": [-0.16, 3.36, 0.12], "Si103": [0.51, -1.27, -3.39], "Si106": [-3.73, 0.54, -0.44], "O156": [3.82, -1.29, 1.22], "O195": [-2.86, -1.4, 2.8]}}, "change of HSE06's formation energy in a cell of twice the area, eV": -0.23}, {"charge": "+1", "formation_energy_eV": {"HSE06": 4.92, "HISS": 4.86, "r²SCAN": 5.69}, "in_HSE06": {"net_spin_moment_mu_B": 1, "atoms": [{"atom": "Si113", "bonds_angstrom": {"O190": 1.628, "O83": 1.645, "O139": 1.646}, "bond_angles_degrees": [106.2, 107.3, 112.0], "iao_charge": 1.38, "iao_charge_in_the_clean_stack": 1.82}, {"atom": "Si122", "bonds_angstrom": {"O157": 1.583, "O161": 1.584, "O172": 1.63, "O156": 1.789}, "bond_angles_degrees": [87.0, 108.0, 108.2, 115.2, 116.2, 118.4], "iao_charge": 1.84, "iao_charge_in_the_clean_stack": 1.83}], "distances_across_the_defect_angstrom": {"Si113–Si122": 3.85}, "new_bonds_angstrom": {"Si122–O156": 1.79}, "largest_move_of_a_host_atom_angstrom": {"within 5 Å": 1.05, "beyond": 0.36}, "hirshfeld_spins": {"Si113": 0.65}, "hyperfine_couplings_MHz": [{"atom": "Si113", "isotope": "Si-29", "isotropic": -1160.7, "principal_values": [-1279.4, -1101.7, -1100.8]}, {"atom": "O190", "isotope": "O-17", "isotropic": -83.1, "principal_values": [-94.9, -77.7, -76.8]}, {"atom": "O83", "isotope": "O-17", "isotropic": -59.8, "principal_values": [-84.0, -48.1, -47.2]}, {"atom": "O139", "isotope": "O-17", "isotropic": -52.4, "principal_values": [-82.6, -38.0, -36.7]}], "localised_orbitals": [{"eV": 0.79, "spin": "up", "filling": 1.0, "share_on_the_near_atoms": 0.96, "largest_shares": {"Si113": 0.59, "O139": 0.11, "O83": 0.1}}, {"eV": 4.13, "spin": "down", "filling": 0.0, "share_on_the_near_atoms": 0.92, "largest_shares": {"Si113": 0.52, "O139": 0.09, "O83": 0.08}}], "included_correction_for_periodic_images_eV": 0.17, "near_atoms_angstrom": {"Si113": [-1.25, -0.53, 0.81], "O139": [-0.49, -0.36, 2.26], "O172": [1.85, -1.6, 0.2], "O83": [-2.49, 0.54, 0.64], "Si122": [2.59, -0.24, 0.7], "O187": [-0.78, -0.88, -2.44], "O157": [1.9, 0.61, 1.85], "Si124": [0.49, 0.84, 2.71], "O190": [-1.92, -2.01, 0.78], "O151": [1.34, 2.07, -1.77], "O161": [3.06, 0.57, -0.58], "O192": [-0.29, 2.18, 2.33], "O170": [1.7, -0.31, -2.81], "Si130": [2.45, 0.91, -2.05], "O191": [-0.17, 3.38, 0.1], "Si103": [0.49, -1.28, -3.38], "Si106": [-3.68, 0.56, -0.47], "O156": [3.95, -1.28, 1.24]}}, "change of HSE06's formation energy in a cell of twice the area, eV": -0.07, "higher_forms_without_the_electronic_search": {"r²SCAN": [{"eV_higher": 0.07, "net_spin_moment_mu_B": 1, "new_bonds_angstrom": {"Si113–O195": 1.77}}, {"eV_higher": 0.32, "net_spin_moment_mu_B": 1}]}}, {"charge": "0", "formation_energy_eV": {"HSE06": 5.42, "HISS": 5.82, "r²SCAN": 5.63}, "in_HSE06": {"net_spin_moment_mu_B": 0, "atoms": [{"atom": "Si113", "bonds_angstrom": {"O190": 1.624, "O83": 1.633, "O139": 1.649, "Si122": 2.393}, "bond_angles_degrees": [89.7, 103.4, 108.4, 109.4, 116.5, 125.1], "iao_charge": 1.37, "iao_charge_in_the_clean_stack": 1.82}, {"atom": "Si122", "bonds_angstrom": {"O172": 1.61, "O161": 1.633, "O157": 1.642, "Si113": 2.393}, "bond_angles_degrees": [93.9, 100.1, 102.9, 105.2, 116.6, 139.2], "iao_charge": 1.39, "iao_charge_in_the_clean_stack": 1.83}], "distances_across_the_defect_angstrom": {"Si113–Si122": 2.39}, "new_bonds_angstrom": {"Si113–Si122": 2.39}, "largest_move_of_a_host_atom_angstrom": {"within 5 Å": 0.37, "beyond": 0.08}, "localised_orbitals": [{"eV": -0.57, "spin": "both", "filling": 1.0, "share_on_the_near_atoms": 0.53, "largest_shares": {"Si122": 0.14, "Si113": 0.14, "O139": 0.06, "O157": 0.05}}], "included_correction_for_periodic_images_eV": 0.0, "near_atoms_angstrom": {"Si122": [1.3, -0.22, 0.51], "Si113": [-1.05, -0.46, 0.9], "O83": [-2.2, 0.54, 0.33], "O161": [2.31, 0.4, -0.62], "O157": [1.54, 0.69, 1.85], "O172": [1.83, -1.74, 0.56], "O139": [-0.8, -0.16, 2.5], "O190": [-1.64, -1.98, 0.88], "O187": [-0.87, -0.88, -2.5], "Si124": [0.3, 0.96, 2.88], "Si130": [2.23, 0.91, -2.12], "O151": [1.23, 2.2, -2.0], "O191": [-0.09, 3.24, 0.17], "O170": [1.51, -0.19, -3.11], "O192": [-0.46, 2.34, 2.59], "Si106": [-3.6, 0.55, -0.51], "Si103": [0.35, -1.26, -3.51]}}, "change of HSE06's formation energy in a cell of twice the area, eV": -0.03}], "to_add_to_HSE06's_formation_energies_eV": {"with O from amorphous SiO₂ that is in equilibrium with the element Si": -4.29}, "agreement_of_the_functionals": {"formation_energies_of_one_sign": "3 of 3"}, "run_times": ["r²SCAN relaxation in our DFT code (205 atoms): 38 s on 16 vCPUs (AMD EPYC).", "search of the defect's forms with the learned potential PET-MAD, 2 runs (204 atoms): 205 to 304 s each on 16 vCPUs (AMD EPYC).", "r²SCAN single point with a search for lower states in our DFT code (205 atoms): 169 s on 16 vCPUs (AMD EPYC).", "r²SCAN rough single points on the proposed forms in our DFT code, 2 runs (204 atoms): 83 to 107 s each on 16 vCPUs (AMD EPYC 9755).", "r²SCAN relaxation in our DFT code, 17 runs (204 to 205 atoms): 11 to 26 s each on one H100.", "relaxations with a learned potential, and not DFT, 6 runs (204 atoms): 6 to 13 s each on one shared H100.", "r²SCAN single point with a search for lower states in our DFT code, 3 runs (204 atoms): 12 to 13 s each on one H100.", "HSE06 relaxation in our DFT code (205 atoms): 310 s on 16 vCPUs (AMD EPYC).", "HSE06 single point with a search for lower states in our DFT code (205 atoms): 32 s on one H200.", "HSE06 relaxation in our DFT code, 7 runs (204 to 410 atoms): 13 to 62 s each on one H100.", "HSE06 single point with a search for lower states in our DFT code, 5 runs (204 atoms): 33 to 90 s each on one H100.", "HISS single point with a search for lower states in our DFT code, 3 runs (204 atoms): 44 to 49 s each on one H100.", "HISS single point with a search for lower states in our DFT code (205 atoms): 56 s on one H200.", "TASK single point with a search for lower states in our DFT code, 3 runs (204 atoms): 13 s each on one H100.", "TASK single point with a search for lower states in our DFT code (205 atoms): 130 s on 16 vCPUs (AMD EPYC)."]}